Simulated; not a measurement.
{"molecule": "SiMe3(dmp)", "what": "The cross section and rate for the ionisation of (3-dimethylaminopropyl)trimethylsilane by electrons, with its polarisability, in the gas", "formula": "C8H21NSi", "ligands": {"Me": "methyl", "dmp": "3-dimethylaminopropyl"}, "about": "Each species is calculated as one molecule in vacuum, in its lowest form found. Molecules are chosen to fill series, and some have never been made.", "series": ["The ions of MMe3(dmp), in the gas", "The ions of Si(dmp)X3, in the gas", "The ions of SiMe3X, in the gas"], "method": {"structure": "The lowest form found of the neutral, a singlet, from starts that the learned potential OrbMol-v2 proposed. It was relaxed in ωB97X-D3(BJ), in PySCF.", "cross_section": "The binary-encounter-Bethe (BEB) model of Kim and Rudd (Phys. Rev. A 50, 3954), a formula with no fitted constant, on the binding and kinetic energies of Hartree–Fock orbitals from PySCF 2.15.1. Those are in def2-TZVP. The level with the largest share (99%) of the orbital that ωB97X-D3(BJ)'s ion lacks is moved to ωB97M-V's vertical ionisation energy, as is any that lies above that, and the others keep Hartree–Fock's energies, which are often too deep. The rates depend strongly on those levels, so they're rougher than the peak. It's the total over all the ions that a collision gives, but leaves out excitation followed by autoionisation. Orbitals of like energies are listed together. Atoms beyond Ne have that basis uncontracted, and SBKJC core potentials, after Huo and Kim (Chem. Phys. Lett. 319, 576). Ionisation from those cores is left out.", "on_G₀W₀'s_levels": "The same sum, on ωB97X-D3(BJ)'s orbitals in that basis, with their binding energies from PySCF's G₀W₀ (density-fitted, by analytic continuation), and with no level moved. Each estimates a band of the photoelectron spectrum, without spin–orbit coupling, though beyond about 20 eV a real band often breaks up into satellites. Levels that DFT puts deeper than 40 eV only keep DFT's energies, and are marked so. A level's make-up is Löwdin's, in the free atoms' orbitals.", "dipole_and_polarisability": "ωB97M-V without its VV10 term, in PySCF, with all electrons in x2c-TZVPPall and diffuse functions. The polarisability is the electronic part alone, from the dipole in small static fields."}, "checks_against_measurements": ["On 13 measured peak cross sections of main-group molecules (etchants, CO2 and halides of Si, Ga, Ge and Sn), BEB on Hartree–Fock's levels is off by a mean of 1.54 Å² (20.6%), and it misses the limits that were set beforehand (20% in values, 50% in their differences, and 85% of those with the right sign). Its mean signed error is -9.8%, and its largest is 3.71 Å². Its differences between related molecules are 38% off, and 10 of the 11 that are clearly not zero have the right sign. On those 13, BEB on G₀W₀'s levels is off by 22.7%, and misses the limits too. On 7 more (alcohols, oxides of nitrogen and C2H2), which are too few to judge, the two are off by 12.5% and 20.6%, or 16.1% and 19.5% with a rough value for SiMe4.", "The rates, and the cross sections away from the peak, aren't checked.", "On 240 measured photoelectron bands up to 20 eV, of 50 small closed-shell molecules with no metal (matched in order), G₀W₀ is off by a mean of 0.24 eV (1.6%) and at most 1.0 eV, which passes the limit of 3% that was set beforehand. On 58 measured first bands of closed shells, many with heavy atoms, G₀W₀ is off by a mean of 0.15 eV (1.3%) and at most 0.5 eV, which passes the limit of 3% that was set beforehand. Radicals' aren't checked.", "On 16 measured polarisabilities (of hydrides, halides, three metallocenes and OsO4), ωB97M-V is off by a mean of 0.31 Å³ (3.6%), which passes the limit of 6% that was set beforehand, as do its trends. It had no case like this one, so this counts as unchecked."], "vertical_ionisation_energy_eV": {"ωB97M-V": 8.19, "PBE0-D3(BJ)": 8.0, "r²SCAN-D4": 7.83, "B2GP-PLYP-D3(BJ)": 8.17}, "Hartree–Fock_orbitals_[binding_eV,kinetic_eV,electrons]": [[9.5, 43.3, 2, "moved to the ionisation energy"], [10.9, 32.0, 2], [11.5, 29.1, 4], [12.6, 30.8, 2], [12.9, 34.5, 2], [13.6, 33.2, 4], [13.9, 30.4, 2], [14.3, 26.5, 4], [14.6, 26.7, 4], [15.0, 25.2, 6], [15.5, 24.5, 2], [15.8, 27.5, 2], [16.8, 27.0, 4], [17.6, 26.0, 4], [20.8, 35.4, 2], [22.8, 35.9, 2], [24.9, 32.9, 4], [25.0, 36.6, 2], [25.7, 36.5, 2], [26.2, 29.0, 2], [28.3, 35.2, 2], [33.3, 45.8, 2], [305.2, 435.9, 16], [422.9, 601.9, 2]], "BEB_cross_section_Å²": {"10 eV": 0.321, "12 eV": 0.89, "15 eV": 2.94, "20 eV": 9.06, "30 eV": 18.2, "50 eV": 25.8, "70 eV": 27.4, "100 eV": 26.6, "200 eV": 21.0, "500 eV": 12.2, "1000 eV": 7.36}, "its_peak": {"eV": 74, "Å²": 27.4}, "BEB_rate_coefficient_for_Maxwellian_electrons_m³_per_s": {"kT = 2 eV": {"value": 6.1e-16, "with_the_methods'_highest_and_lowest_ionisation_energies": [6.1e-16, 7e-16]}, "kT = 3 eV": {"value": 4.8e-15, "with_the_methods'_highest_and_lowest_ionisation_energies": [4.8e-15, 5.1e-15]}, "kT = 5 eV": {"value": 3.3e-14, "with_the_methods'_highest_and_lowest_ionisation_energies": [3.3e-14, 3.4e-14]}, "kT = 10 eV": {"value": 1.8e-13, "with_the_methods'_highest_and_lowest_ionisation_energies": [1.8e-13, 1.8e-13]}}, "on_G₀W₀'s_levels": {"G₀W₀_levels_[binding_eV,kinetic_eV,electrons,make-up]": [[8.5, 44.4, 2, "66% N 2p, 22% H 1s"], [10.1, 32.6, 2, "70% C 2p"], [10.7, 29.7, 4, "69% C 2p"], [11.9, 31.2, 2, "51% C 2p, 44% H 1s"], [12.1, 35.0, 2, "60% C 2p, 28% H 1s"], [12.8, 33.8, 4, "59% C 2p, 28% H 1s"], [13.1, 31.1, 2, "62% C 2p, 35% H 1s"], [13.5, 27.2, 4, "58% C 2p, 39% H 1s"], [13.8, 27.4, 4, "60% C 2p, 36% H 1s"], [14.1, 25.8, 6, "60% C 2p, 34% H 1s"], [14.5, 24.8, 2, "61% C 2p, 29% H 1s"], [14.7, 27.7, 2, "58% C 2p, 27% H 1s"], [15.5, 27.9, 4, "56% C 2p"], [16.1, 24.2, 2, "59% C 2p"], [16.3, 27.7, 2, "58% C 2p, 23% H 1s"], [18.7, 36.3, 2, "34% H 1s, 31% C 2p"], [20.2, 36.7, 2, "31% C 2s, 30% H 1s"], [21.9, 33.8, 4, "51% C 2s, 37% H 1s"], [21.9, 37.7, 2, "48% C 2s, 27% H 1s"], [22.8, 37.5, 2, "47% C 2s, 31% H 1s"], [22.9, 29.2, 2, "48% C 2s, 30% H 1s"], [24.5, 35.8, 2, "58% C 2s, 21% H 1s"], [28.4, 46.5, 2, "40% N 2s, 29% C 2s"], [279.2, 435.5, 16, "99% C 1s", "DFT's"], [391.8, 601.4, 2, "100% N 1s", "DFT's"]], "BEB_cross_section_Å²": {"10 eV": 0.243, "12 eV": 1.13, "15 eV": 4.13, "20 eV": 11.3, "30 eV": 21.4, "50 eV": 29.3, "70 eV": 30.7, "100 eV": 29.6, "200 eV": 23.0, "500 eV": 13.3, "1000 eV": 8.01}, "its_peak": {"eV": 70, "Å²": 30.7}, "BEB_rate_coefficient_for_Maxwellian_electrons_m³_per_s": {"kT = 2 eV": 7.3e-16, "kT = 3 eV": 6e-15, "kT = 5 eV": 4e-14, "kT = 10 eV": 2.1e-13}, "agreement": "Its first level, at 8.48 eV, is 4% above ωB97M-V's vertical ionisation energy. Its peak is 12% above that on Hartree–Fock's levels, and its rate at kT = 3 eV is 25% above theirs."}, "in_ωB97M-V": {"dipole_moment_D": 0.5, "mean_polarisability_Å³": 20.5}, "atoms_in_ωB97X-D3(BJ)_Å": "Si 0.000 0.000 0.000; C 0.255 1.093 1.504; H -0.660 1.661 1.739; H 1.066 1.819 1.332; H 0.523 0.501 2.394; C 1.571 -0.970 -0.332; H 2.414 -0.295 -0.552; H 1.854 -1.586 0.536; H 1.446 -1.643 -1.197; C -0.401 1.071 -1.486; H -1.322 1.651 -1.318; H -0.550 0.457 -2.388; H 0.413 1.784 -1.694; C -1.429 -1.173 0.317; C -1.198 -2.157 1.468; C -2.424 -3.005 1.813; N -3.609 -2.222 2.146; C -3.433 -1.425 3.347; C -4.780 -3.074 2.254; H -2.333 -0.574 0.522; H -1.649 -1.731 -0.612; H -0.376 -2.849 1.215; H -0.855 -1.618 2.368; H -2.678 -3.627 0.938; H -2.166 -3.706 2.641; H -2.627 -0.689 3.211; H -4.359 -0.868 3.558; H -3.191 -2.043 4.241; H -4.933 -3.622 1.312; H -4.697 -3.819 3.076; H -5.675 -2.460 2.441", "run_times": ["ωB97X-D3(BJ) relaxations of a neutral species, with its vibrations, and its single points in four functionals and with spin–orbit coupling, and its ions at that structure, its Hartree–Fock orbitals and its dipole in small fields, in PySCF (31 atoms): 1,037 s on 16 vCPUs (AMD EPYC).", "ωB97X-D3(BJ) single points of a neutral and its cation, with the neutral's Hartree–Fock orbitals and G0W0 levels, in PySCF (31 atoms): 326 s on 16 vCPUs (AMD EPYC)."]}